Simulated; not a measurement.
{"formula": "LaPdF6", "space_group": "Fm-3m", "property": "electric field gradients and quadrupole couplings", "method": {"name": "r²SCAN", "program": "dft", "known_error": "In our tests on 74 crystals, none a known magnet or with a U, 83 quadrupole couplings lay typically 10% from the measured ones, but small ones can be far off, and in four salts with nearly degenerate d orbitals Fe's Mössbauer splittings were mostly 1.6 to 3 times too large."}, "notes": ["The gradients are for atoms at rest. Vzz is the tensor's principal value of largest size. A coupling is the size of eQVzz/h, for the isotope's tabulated quadrupole moment Q (Stone, IAEA, INDC(NDS)-0833, 2021).", "The remaining notes are on the crystal's structure and ground state.", "r²SCAN can choose the wrong magnetic order, or give one to a crystal that really has none."], "caution": "The crystal's structure or ground state is in some doubt; see the notes after the results.", "values": {"sites": {"La": {"Vzz_1e21_V_per_m2": 9.96, "asymmetry": 0.0, "isotope": "139La", "quadrupole_coupling_size_MHz": 49.6, "highest_NQR_line_MHz": 10.6}, "Pd": {"Vzz_1e21_V_per_m2": null}, "F": {"Vzz_1e21_V_per_m2": 19.3, "asymmetry": 0.0, "Vzz_axis": "along ⟨100⟩"}}}, "structure": {"cell": {"a": 8.683}, "sites": [["La", "4a", 0, 0, 0], ["Pd", "4b", 0.5, 0.5, 0.5], ["F", "24e", 0.2674, 0, 0]], "relaxed_in": "r²SCAN", "starting_structure": "a calculated one from the Alexandria database"}, "ground_state": {"method": "r²SCAN", "program": "dft", "energy_above_hull_meV_per_atom": 149, "magnetic_order": "antiferromagnetic", "kind_of_order_is_decided_in_this_method": false}, "notes_on_the_results": {"notes": ["In 10²¹ V/m², Vzz comes out as +20.6 (asymmetry 0.00) at Pd. That isn't given as a value, since it's what is left of large parts that cancel, on which our codes have disagreed.", "Among the atoms of F, Vzz lies along 3 different directions.", "By Löwdin's projections, F's p orbital along the axis of Vzz holds 1.66 electrons, and the two across it 1.95 each on average. These counts move charge from anions to cations, so they compare only between sites with like neighbours, and to about 0.03 electron. In our tests such counts followed large changes of a gradient, but not always those of about 10%.", "The gradients are those of the magnetic state, whose order, uneven filling of the orbitals or slight distortion can give a site a gradient or an asymmetry that the structure's symmetry forbids. Where it makes a site's atoms differ, the largest is given. Vzz runs from +12.3 to +19.3 at F. An NQR line leaves out the hyperfine field of that order, which would split it.", "The remaining notes are on the crystal's structure and ground state.", "The magnetic order is undecided, since the lowest states are too close to rank with confidence.", "A distortion to a lower symmetry strains the crystal by up to 1.1% and shifts atoms by up to 0.08 Å, which is averaged out in the structure that is given.", "Without a U, the gap in r²SCAN of a compound with moments on an open d shell can be several times too narrow."]}, "run_times": {"this_property": ["r²SCAN single point with electric field gradients (16 atoms, 108 k-points, spin-polarised): 19 s on 16 vCPUs (AMD EPYC).", "r²SCAN single point (16 atoms, 108 k-points, spin-polarised): 20 s on 16 vCPUs (AMD EPYC).", "Together these used 10 vCPU-minutes."]}}